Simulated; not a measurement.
{"formula": "CaFe4Sb12", "space_group": "Im-3", "property": "relaxed structure and ground state", "method": {"name": "r²SCAN", "program": "VASP 6.6.1", "in_general": "The crystal is relaxed with density functional theory in VASP, a plane-wave PAW code, using r²SCAN, a meta-GGA functional, with spin. DFT starts from a learned potential's guess (PET-MAD or PET-OMat) where that lies near the starting structure, and from the starting structure too where the guess goes far. A few collinear magnetic orders are tried wherever a moment survives, and the relaxation keeps the starting symmetry unless such an order lowers it. All this is at 0 K, for perfectly ordered crystals, without zero-point energy, spin–orbit coupling, a Hubbard U or long-range dispersion forces. VASP gives the energies, forces and stresses, and our own optimiser moves the atoms and the cell, with the stress corrected for the finite cutoff.", "caveats": ["In our tests r²SCAN made most magnetic metals' net moments too large, a few by over half. A weak moment can be several times too large, and even a large one may not be real.", "r²SCAN puts the magnetic metals Cr, Fe and Co too low in energy beside many of their compounds, so one that has been made can seem unstable, most of all where that element is among its competing phases. In our tests, the formation energies of CoSb, Co₂P, Zr₂Co, HfCo₂, FeGe, FeSi and Cr₃Si lay about 0.1 to 0.2 eV per atom above measured ones, but those of Pt's alloys with Cr or Fe (CrPt₃, FePt, FePt₃ and Fe₃Pt) lay about as far below."]}, "notes": ["r²SCAN puts the magnetic metals Cr, Fe and Co too low in energy beside many of their compounds, so one that has been made can seem unstable, most of all where that element is among its competing phases. In our tests, the formation energies of CoSb, Co₂P, Zr₂Co, HfCo₂, FeGe, FeSi and Cr₃Si lay about 0.1 to 0.2 eV per atom above measured ones, but those of Pt's alloys with Cr or Fe (CrPt₃, FePt, FePt₃ and Fe₃Pt) lay about as far below.", "In our tests r²SCAN made most magnetic metals' net moments too large, a few by over half. A weak moment can be several times too large, and even a large one may not be real."], "values": {"volume_Å3_per_atom": 22.93, "density_g_per_cm3": 7.35, "formation_energy_eV_per_atom": -0.078, "cohesive_energy_eV_per_atom": 3.09, "band_gap_eV": 0.0, "magnetic_order": "antiferromagnetic", "net_spin_moment_μB_per_formula_unit": 0.0, "largest_atomic_spin_moment_μB": 1.45}, "structure": {"cell": {"a": 9.204}, "sites": [["Ca", "2a", 0, 0, 0], ["Fe", "8c", 0.25, 0.25, 0.25], ["Sb", "24g", 0, 0.1599, 0.3361]], "relaxed_in": "r²SCAN", "starting_structure": "a calculated one from the Materials Project", "before_relaxation": {"space_group": "Im-3", "cell": {"a": 9.159}, "sites": [["Ca", "2a", 0, 0, 0], ["Fe", "8c", 0.25, 0.25, 0.25], ["Sb", "24g", 0, 0.1606, 0.3349]]}}, "notes_on_the_results": {"notes": ["Relaxed CaFe₄Sb₁₂: space group Im-3, 17 atoms in the primitive cell, 22.93 Å³ per atom, 7.35 g/cm³", "Neighbours: Ca has 12 Sb at 3.43 Å [distorted icosahedron]. Fe has 6 Sb at 2.57 Å [octahedron, angles 85 to 95°]. Sb has 2 Fe at 2.57 Å (127° apart), 2 Sb at 2.94 and 3.02 Å and 1 Ca at 3.43 Å. The shortest Ca–Fe distance is 3.99 Å.", "Formation energy: −0.078 eV per atom, from fcc Ca (space group Fm-3m), ferromagnetic bcc Fe (space group Im-3m) and rhombohedral Sb (space group R-3m).", "Magnetism: antiferromagnetic, with no net moment. Spins are opposed in all of the Fe–Fe pairs at 4.60 Å and in none at 6.51 Å. The spins form alternating (111) layers, 2.7 Å apart. The moments within atomic spheres, whose radii are about 0.4 of each atom's shortest bond and so grow with it, are Fe ±1.45 μB.", "This is the lowest state found from 11 collinear starts. On the structure relaxed from parallel spins, rougher runs with fewer k-points give the states these energies in meV per Fe, by the share of Fe–Fe pairs that are opposed: this order (all at 4.58 Å), −43; 2/3 at 4.58 Å, −19.5; half at 4.58 Å, −18.8; 1/3 at 4.58 Å, −11.2; parallel (0.9 μB on Fe), 0. With each relaxed and with the full k-points, this state lies 46 meV per Fe below parallel spins. The list leaves out the state without moments, which lies at +143.", "Band gap (r²SCAN): none, so it is a metal. The density of states at the Fermi level, averaged over about 0.1 eV, is 0.25 per eV per atom."]}, "run_times": {"this_calculation": ["VASP, r²SCAN single point, 5 runs (17 atoms, light settings): from 11 min (4×4×4 k-mesh) to 24 min (4×4×4 k-mesh, spin-polarised) on 4 vCPUs, summing to 82 min.", "VASP, r²SCAN single point, 11 runs (spin-polarised): from 13 min (17 atoms, 4×4×4 k-mesh, light settings) to 90 min (34 atoms, 32 k-points, light settings) on 16 vCPUs, summing to 7.1 h.", "The learned potential PET-OMat, finite-difference Hessian to precondition DFT's relaxation, 4 runs: from 8 s (17 atoms) to 11 s (34 atoms) on 4 vCPUs (AMD EPYC), summing to 40 s.", "VASP, r²SCAN relaxation, 3 runs (spin-polarised): from 24 min (17 atoms, 4×4×4 k-mesh, 3 steps) to 2.0 h (34 atoms, 32 k-points, 3 steps) on 16 vCPUs (AMD EPYC), summing to 3.9 h.", "VASP, r²SCAN relaxation (34 atoms, 32 k-points, spin-polarised, 6 steps): 3.4 h on 32 vCPUs (AMD EPYC).", "VASP, r²SCAN single point with band energies (34 atoms, 54 k-points, bands at 15 k-points, spin-polarised): 76 min on 32 vCPUs (Intel Xeon).", "Together these used 330 vCPU-hours."]}}